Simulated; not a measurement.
{"formula": "C8H11N7O5", "space_group": "P-1", "property": "spin–orbit splittings at the band edges", "method": {"name": "r²SCAN with spin–orbit coupling", "program": "dft", "known_error": "In our tests on 11 semiconductors with no atom heavier than tellurium, r²SCAN's split-off energies were typically 5% under the measured ones (in Carrier and Wei, arXiv:cond-mat/0403409), while its gaps are usually too narrow, and its spin splittings have had only one test against measurement (Sakano et al., arXiv:1205.3005)."}, "notes": ["The bands, and so the gap, were made self-consistent with spin–orbit coupling, with no atom moved.", "The crystal has an inversion, which with time reversal keeps every level twofold, so no band's spins are split.", "Coordinates of k are in the reciprocal axes of the conventional cell.", "The remaining notes are on the crystal's structure and ground state.", "In a crystal of molecules, the gap in r²SCAN+rVV10 was typically 35 to 45% narrower than by G₀W₀ in our tests."], "values": {"r²SCAN_gap_without_the_coupling_eV": 2.4, "r²SCAN_gap_with_the_coupling_eV": 2.4, "valence_top_at": "zone-boundary point k = (0.5, −0.5, 0)", "conduction_bottom_at": "near k = (−0.33, 0.5, 0.08)", "valence_spin_splitting_meV": 0, "valence_spin_splitting_coefficient_α_eV_Å": 0, "conduction_spin_splitting_meV": 0, "conduction_spin_splitting_coefficient_α_eV_Å": 0}, "structure": {"cell": {"a": 6.444, "b": 9.093, "c": 10.234, "alpha": 94.89, "beta": 96.14, "gamma": 107.74}, "sites": [["C", "2i", 0.0154, 0.3337, 0.2792], ["C", "2i", 0.0557, 0.7851, 0.9253], ["C", "2i", 0.1282, 0.8114, 0.7212], ["C", "2i", 0.1543, 0.9212, 0.3438], ["C", "2i", 0.2235, 0.477, 0.1091], ["C", "2i", 0.3079, 0.0423, 0.8946], ["C", "2i", 0.3651, 0.1314, 0.4228], ["C", "2i", 0.4546, 0.4774, 0.1596], ["H", "2i", 0.0563, 0.8096, 0.0304], ["H", "2i", 0.0916, 0.4266, 0.3587], ["H", "2i", 0.1969, 0.8716, 0.6418], ["H", "2i", 0.1971, 0.4654, 0.0013], ["H", "2i", 0.1996, 0.5851, 0.1482], ["H", "2i", 0.238, 0.1221, 0.8465], ["H", "2i", 0.3117, 0.0643, 1.0009], ["H", "2i", 0.4734, 0.0597, 0.8701], ["H", "2i", 0.4316, 0.4204, 0.8717], ["H", "2i", 0.4671, 0.2696, 0.1735], ["H", "2i", 0.4803, 0.4904, 0.2679], ["O", "2i", 0.0389, 0.2959, 0.5718], ["O", "2i", 0.0508, 0.3036, 0.7852], ["O", "2i", 0.3902, 0.6233, 0.5293], ["O", "2i", 0.4978, 0.3423, 0.1072], ["O", "2i", 0.5165, 0.2427, 0.6335], ["N", "2i", 0.0111, 0.7634, 0.3286], ["N", "2i", 0.0577, 0.3475, 0.1511], ["N", "2i", 0.1708, 0.8827, 0.8494], ["N", "2i", 0.2177, 0.9928, 0.2386], ["N", "2i", 0.2417, 1.0016, 0.4619], ["N", "2i", 0.3568, 0.1322, 0.2911], ["N", "2i", 0.506, 0.26, 0.5153]], "relaxed_in": "r²SCAN+rVV10", "starting_structure": "a measured one from the Crystallography Open Database"}, "ground_state": {"method": "r²SCAN+rVV10", "program": "dft", "energy_above_hull_meV_per_atom": 433, "magnetic_order": "none"}, "notes_on_the_results": {"notes": ["Without the coupling, neither edge is a threefold level that lies clear of the other bands, so no split-off energy is given.", "The remaining notes are on the crystal's structure and ground state.", "Its volume ends 9% smaller than in the measured structure from which it began. The calculation leaves out thermal and zero-point expansion."]}, "run_times": {"this_property": ["r²SCAN single point, 2 runs (62 atoms): 14 s (24 k-points) and 23 s (72 k-points) on 16 vCPUs (Intel Xeon).", "r²SCAN single point with band energies, 2 runs (62 atoms, 24 k-points): 12 s (bands at 53 k-points) and 12 s (bands at 30 k-points) on 16 vCPUs.", "r²SCAN+SOC single point with band energies (62 atoms, 24 k-points, with a search for the band edges over many further k-points): 46 s on 16 vCPUs (Intel Xeon).", "Together these used 29 vCPU-minutes."]}}